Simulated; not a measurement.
{"film": "Mo5Si3", "face": "Mo₅Si₃(110)", "precursor": "MoOCl4", "co_reactants": ["Si2H6"], "about": "A calculated cycle of thermal atomic layer deposition (ALD), in growth on one face of the film itself, so it says nothing of nucleation on another material. Its values are calculated, and use a measurement only where they say so. The precursor and the process may never have been tried, and volatility wasn't calculated. * marks an adsorbed species, (g) a gas and (s) a solid. Formulas show which atoms are joined, and no multiple bonds.", "caveat": "In rev-vdW-DF2's tests of this slab with Cl, CO and an adatom, a finer k-mesh than the energies' moved an energy of adsorption by up to 0.01 eV (0.7%), a wider cell (where the site was the same) by 0.010 eV (0.5%), and more held layers by 0.11 eV (5.8%), where the percentages are of those energies' mean size.", "series": ["Thermal ALD on Mo₅Si₃(110) with Si2H6, in which the metal's precursor changes", "Thermal ALD on Mo₅Si₃(110) from MoOCl4, in which the co-reactant changes", "Thermal ALD from MoOCl4 and Si2H6, in which the film or its face changes"], "conditions": "MoOCl4 at 10 Pa for 2 s, then Si2H6 at 100 Pa for 10 s, each followed by 5 s in vacuum.", "method": {"slab": "The slab was cut from the crystal at rev-vdW-DF2's lattice (a = 9.661, c = 4.905 Å), and is 6.8 Å thick, with its lowest 39% of atoms held and Si outermost. In rev-vdW-DF2 it had the lowest surface energy of 18 endings of 3 low-index faces that aren't polar, each in its smallest cell, at chemical potentials midway between those of the film's equilibria with its two neighbouring solids.", "dft": "Plane-wave PAW DFT in our DFT code. Each adsorbed fragment and each step was calculated alone on a slab about 11 to 14 Å wide. Learned potentials proposed poses and paths, and rev-vdW-DF2 gave the structures and the adsorbates' harmonic vibrations. r²SCAN+rVV10, optB88-vdW and RPBE are single points on those. optB88-vdW is close kin to rev-vdW-DF2, so their agreement shows little. RPBE has no dispersion, and can leave a molecule unbound on those structures, which acts as a false barrier to its landing, so its kinetics means little for bulky precursors.", "network": "The steps were listed by rule: the loss of each ligand, the scissions of small fragments, chosen transfers of H and of ligands, and the ways to volatile products. A step outside that list may be faster. A metal complex or silane that any of our cycles doses is taken only in the pose in which it lands, even where a step makes it on the face. Some have a form that is lower by 0.2 to about 2 eV, so such a step can be far too slow.", "rates": "Harmonic transition-state theory, on the adsorbates' own modes less a saddle's lowest, with those under 50 cm⁻¹ raised to that, and ideal gases with their full entropy. There's no tunnelling, and equivalent paths count once. Diffusion and a molecule's landing in its adsorbed state are assumed to have no barrier. An atom joins or leaves a solid, with no barrier, as a bare adatom. On a flat face a lone one usually lies well above the solid, so the last ligand may leave more easily at a real step or island. A metal atom can also do so with one of the face's O, as at a kink, and in a further run with one halogen. Either can give etching, which may or may not be real. Where DFT's layers of a compound film's own elements, or of Al or Zn, gather into islands, atoms also pass straight between those and the solids, which can speed etching as well as growth, though a step's values are a lone adatom's. Other atoms first have to leave theirs.", "simulation": "Our own mean-field rate equations, with 15 sites a nm² and nothing fitted to measurements, ran from the clean face for up to 100 cycles. Residues can go on building up for thousands, so even a growth that isn't marked as still changing may later fall, or stop. By-products never return, one with a metal, Si or B but no C or H leaves no faster than its vapour pressure in that functional allows (where it isn't also a reactant, and the calculated solids and 100 Pa of O2 can make it up; RPBE's is often many powers of ten above the others', and can give false etching), and the face keeps its structure. In a cycle, residues stay on top and block the face, and a solid that their chemical potentials favour is only noted. The precursor was also run by itself, on the steps that all its cycles on this face share, and once more with its metal's carbides, nitrides, oxides and phosphides free to grow and one atomic layer of the film within reach. Any carbon of its own can also become graphite, with no barrier, in a third such run, and in no other. In those three its own O, and its N except on a nitride, are crowded as its other fragments are. No other solid has a surface of its own, so the model can miss the growth of an oxide that ends a real window. The cycles ended sooner only where they repeated exactly, or were very slow to integrate. Any others are marked as still changing if their deposit varied by over 5% plus 0.005 atoms a nm² in the last 30, unless they swing. A swing's mean can depend on the time steps. The metal and each calculated compound of the film's two elements can grow, with no barrier to nucleation or to mixing, though a bare metal atom reaches a compound only through its pure solid, and one atomic layer of the earlier film can react in each cycle, or in the whole of a reactant's run by itself. Many windows rest on that depth. Si or B that nothing takes up stays adsorbed, so its dose limits itself by assumption. Bare foreign adatoms that are under 1e-20 a site name no solid, unless the face also holds islands of them, or bare carbon chains.", "crowding": "A fragment's binding weakens as in DFT's layers of it, or of one with the same two or more atoms other than H, and steeply beyond the densest, which a small cell can make too sharp for a large ligand. Any other, and NH3, is raised by the layer's spreading pressure times its van der Waals footprint, and if it's volatile by at most its binding. Any attraction in DFT's layers is left out, unless single atoms gather into islands. A gas with a calculated vapour pressure counts as volatile above 1e-4 Pa, a sharp switch that can itself start or stop the growth. Only this cycle's own layers lend their curves, so another cycle on this face may crowd the same fragment differently. A molecule that may lie on top of the layer takes almost no room, so one that evaporates slowly can pile up past a layer. A metal complex's saddle is raised as its reactants are, and any other by the mean of its two sides. There are no hydrogen bonds between unlike species, so NH3 and H2O are hindered too much. In 5678 of our rev-vdW-DF2 calculations of a fragment or a saddle in a layer of another, made after this rule was chosen, the mean rise was 0.52 eV, and 0.80 eV by this rule, whose mean error was 0.50 eV (77% of the rises' mean size). 40% of those layers were of O, CO, Cl or F, and 75% on pure metals. A full layer can jam, since a step's products need their whole size in it, which can give a false lack of growth. Growth can be very sensitive to those sizes: making one residue 7% smaller cut one cycle's a hundredfold, and giving fragments that differ only in H their own sizes, in place of one, moved some onsets by over 200 K, in several functionals alike. The model also assumes that H crowds only H, that bare metal atoms crowd only each other, that a co-reactant's own O, N, halogen, Si, B, Al or Zn species crowd only each other (but for O beside a halide or oxide precursor), and that all the rest crowd each other. In DFT's layers those groups do crowd each other. The assumption stands in for a real layer's defects and for reactions on top of it, so the groups' amounts can add up to more than a real face holds. One further run has a single group."}, "checks_against_measurements": ["This model missed our pass mark against published processes (70% of each outcome right, and temperatures within 50 K, better than guessing their median and 75% in order). So did an earlier version, whose cases guided its changes. It ran at its own doses, on flat faces, and is fitted to no case, but wasn't built blind to any. Growth counted, self-limited or not, at any temperature that the paper tried, unless one foreign solid stayed favoured. The figures are rev-vdW-DF2's. Its new cases are too few for a pass. Of 6 processes that grew the metal, it grew it in 3, but all of those are just old cases with one more dose. In 6 that grew an oxide or a nitride, it grew no metal, but nothing else either. For 7 precursors, its temperatures of decomposition were a mean 219 K from the published ones (42% of the absolute temperature; +162 K with its sign), or 120 K (23%; +40 K) if their carbon can become graphite, against 85 K for guessing their median. Many of the published ones are only upper bounds, and one is disputed. On the old cases, which are no test of the changes, it grew the metal in 19 of the 24 that did (RPBE in 4, and rev-vdW-DF2 in 2 if every adsorbate crowds every other), and wrongly in 3 of the 11 that didn't. It was off by 78 K (16%; +58 K) in 18 lowest reported temperatures of growth, against 47 K for guessing, and by 267 K (50%; +255 K) in 8 of decomposition, or 126 K (24%; +37 K) with graphite, against 86 K. Temperatures outside 50 to 650 °C count as those ends, and without graphite 9 of the 15 precursors didn't decompose below 650 °C. Most of the processes that grew the metal burn the ligands of Ru, Rh or Ir, and none confirms the model's growth from a chloride, or of a silicide or an aluminide.", "The model also missed our pass mark on published processes for Co, Cu, Ni, Pt, W and four nitrides, with no silicide or aluminide among them. They were listed beforehand, but the model was then changed after runs on closely related cycles, and a few weren't calculated. In rev-vdW-DF2 it grew the metal in 13 of 15 that did (7 if every adsorbate crowds every other, and 4 in RPBE), though two of those were only a Cu precursor's own decomposition. The count stayed at 13 until more of nitrogen's steps were added, which made it 14, but that came after these results had been seen, so the gain is no test. It grew the metal in just 2 of 12 more that had been set aside as poorer tests. It grew a conducting nitride in 2 of 10 that did, and only from 450 °C. Of 28 that gave an oxide, another nitride or nothing, it wrongly grew the conductor in 11 (4 with that crowding), and nothing in 14. With O₂ or O₃ as the only co-reactant, all 12 processes of Co, Cu, Ni and W really gave oxides, but it gave the metal in 7. It was off by a mean 122 K (23% of the absolute temperature; +89 K with its sign) in 11 lowest reported temperatures of growth, most of all on the nitrides, against 79 K for guessing their median. In 11 temperatures of decomposition, many only bounds and none on Cu or Ni, it was off by 264 K (51%; +264 K), or 135 K (26%; +84 K) with graphite, against 66 K. Those figures count as 650 °C the 2 that didn't grow below that, and the 7 that didn't decompose (1 with graphite).", "Against the tabulated enthalpies of 26 whole reactions of 12 precursors (halides, carbonyls and RuO₄), for each molecule of precursor, the mean absolute error was 1.57 eV (47% of the mean size) in rev-vdW-DF2, 1.59 (47%) in r²SCAN+rVV10, 1.94 (57%) in optB88-vdW and 1.76 (52%) in RPBE. Every one was too far uphill in every method, so the methods' spread doesn't show this error. VASP repeated three of them in all but RPBE, and was a further 0.05 to 0.36 eV uphill (2% to 13% of the error). In rev-vdW-DF2, 93 differences between them of over 0.3 eV (5.1 on average) were 15% off, and 95% had the right sign. So rev-vdW-DF2 missed our pass mark (0.5 eV and 15%). For 3 that burn two precursors' ligands, the mean absolute error was 5.53 eV (8.9% of the mean size) in rev-vdW-DF2, 4.46 (7.1%) in r²SCAN+rVV10, 5.67 (9.1%) in optB88-vdW and 4.88 (7.8%) in RPBE. So rev-vdW-DF2 missed our pass mark (the same).", "Against 15 barriers of small molecules on Ru, Rh, Ir and NiAl, derived from measurements (three are those of functionals that match molecular beams, one of them RPBE), the mean absolute error was 0.41 eV (46% of the mean size) in rev-vdW-DF2, 0.50 (55%) in r²SCAN+rVV10, 0.35 (39%) in optB88-vdW and 0.16 (18%) in RPBE. On average rev-vdW-DF2 put the 7 from the gas 0.56 eV (77%) too low, the 5 splittings on the surface 0.29 eV (31%) too low and the 3 recombinations 0.28 eV (22%) too high. In rev-vdW-DF2, 29 differences between them of over 0.2 eV (0.87 on average) were 58% off, and 86% had the right sign. So rev-vdW-DF2 missed our pass mark (0.2 eV and 25%, with differences under 50% off and 85% right in sign). RPBE met it. Trends between faces are barely tested. No measured case had a halogen, a precursor or a large ligand, or was on Mo or a silicide.", "Against 9 binding energies of H, O and small molecules on Ru, Rh and Ir, derived from measurements, the mean absolute error was 0.33 eV (29% of the mean size) in rev-vdW-DF2, 0.49 (43%) in r²SCAN+rVV10, 0.33 (29%) in optB88-vdW and 0.29 (25%) in RPBE. In rev-vdW-DF2, all of them were too strong. RPBE's error is mostly that of NH₃ and two alkanes, which it binds too weakly or not at all. In rev-vdW-DF2, 7 differences between them of over 0.2 eV (0.61 on average) were 25% off, and 100% had the right sign. So rev-vdW-DF2 missed our pass mark (0.2 eV and 25%, with differences under 50% off and 85% right in sign). Trends between faces are barely tested. No measured case had a halogen, a precursor or a large ligand, or was on Mo or a compound."], "this_network": {"fragments": 46, "steps": {"with a saddle": 62, "with no saddle on their lowest proposed path": 1, "with an estimated top": 6, "dropped, since a fragment of theirs falls apart by itself": 2}, "layers": 9}, "how_steps_are_given": "Each functional's list is the reaction energy and the barrier (electronic, in eV), and log10 of the rate constant per second at 200, 300 and 400 °C. All are for the bare face, and count from reactants that lie apart, so crowding changes them. A rate is the constant times each reactant's coverage, and a landing's is for one site at its dose's pressure. The bonds and the prefactor are rev-vdW-DF2's, and the prefactor goes with the electronic barrier at 300 °C. The lists of fastest steps rank only scissions, chosen transfers and desorption, and not additions or most other reverse steps, which may be faster.", "cycle": {"simulation": "rev-vdW-DF2's at 400 °C", "outcome": "no growth of Mo5Si3, with solid SiO2 favoured", "route": "A closed route for one unit of film, which doesn't run at any useful rate. It's pieced together from the commonest steps in any of that simulation's cycles, with a preference for taking up a co-reactant and for ordinary by-products.", "net": {"reaction": "5 MoOCl4(g) + 13/2 Si2H6(g) → Mo5Si3(s) + 5 SiCl4(g) + 5 SiO(g) + 39/2 H2(g)", "electronic energy, and free energy at 200, 300 and 400 °C with each gas at 1 bar, in eV": {"rev-vdW-DF2": [-9.63, -19.77, -21.68, -23.61], "r²SCAN+rVV10": [-9.05, -19.19, -21.1, -23.03], "optB88-vdW": [-8.23, -18.37, -20.28, -22.2], "RPBE": [-7.42, -17.56, -19.47, -21.4]}, "agreement": "The functionals agree on the sign at 300 °C, where they differ by up to 2.21 eV, or 11% of its mean size.", "by_other_methods": {"about": "Enthalpy at 298 K, partly from measurement. The gases and the solid's free atoms are in each method, in Gaussians, with rev-vdW-DF2's vibrations. The atoms condense by their elements' measured enthalpies of sublimation (CRC Handbook, 2000), and a compound forms from its elements in rev-vdW-DF2. It has no spin–orbit coupling, whose lowering of a heavy atom would put deposition further downhill. No rate or simulation uses it. Against the tabulated enthalpies of 12 reductions of gaseous halides and oxides by H₂, the mean absolute error was 0.46 eV (20% of the mean size) in ωB97M-V, 0.55 (23%) in ωB97M(2) and 0.35 (15%) in CCSD(T). So ωB97M-V missed our pass mark (0.5 eV and 15%). On the 26 reactions by which the slabs' methods were checked, the mean absolute error was 0.72 eV (21% of the mean size) in ωB97M-V, 0.85 (25%) in ωB97M(2) and 0.32 (9.4%) in CCSD(T). On the 3 that burn ligands, the mean absolute error was 1.68 eV (2.7% of the mean size) in ωB97M-V, 1.68 (2.7%) in ωB97M(2) and 0.32 (2.1%) in CCSD(T) (on the 1 that gave a value). No scored case had Rh or Ir.", "enthalpy_at_25_°C_eV": {"CCSD(T)": -18.83, "ωB97M-V": -20.79, "ωB97M(2)": -16.51}}}, "doses": [{"dose": "MoOCl4", "sum": "5 MoOCl4(g) + 8 Si* → Mo5Si3(s) + 5 SiCl4(g) + 5 O*", "steps": [{"step": "MoOCl4(g) → MoOCl4*", "times": "5", "rev-vdW-DF2": [-3.47, 0.0, 3.7, 3.7, 3.6], "r²SCAN+rVV10": [-3.83, 0.0, 3.7, 3.7, 3.6], "optB88-vdW": [-3.39, 0.0, 3.7, 3.7, 3.6], "RPBE": [-1.52, 0.0, 3.7, 3.7, 3.6]}, {"step": "MoOCl4* → MoOCl3* + Cl*, with no saddle by assumption", "times": "5", "note": "Many starts of MoOCl4* fell apart as they relaxed on the learned potential PET-MAD, so the simulation lets it split and rejoin with no saddle, beside any path that has one. DFT didn't test that.", "reaction_energy_eV": {"rev-vdW-DF2": -1.19, "r²SCAN+rVV10": -1.21, "optB88-vdW": -1.22, "RPBE": -1.22}}, {"step": "MoOCl3* → MoOCl2* + Cl*", "times": "5", "rev-vdW-DF2": [-0.74, 0.18, 10.7, 11.0, 11.2], "r²SCAN+rVV10": [-0.8, 0.19, 10.6, 11.0, 11.2], "optB88-vdW": [-0.72, 0.17, 10.8, 11.1, 11.3], "RPBE": [-0.57, 0.16, 10.9, 11.2, 11.4], "bonds_at_the_saddle": "Mo–Cl 3.33 Å", "log10_prefactor": 12.6}, {"step": "MoOCl2* → MoOCl* + Cl*", "times": "5", "rev-vdW-DF2": [-0.13, 0.85, 4.9, 6.4, 7.5], "r²SCAN+rVV10": [-0.09, 0.92, 4.1, 5.8, 7.0], "optB88-vdW": [-0.17, 0.78, 5.6, 7.1, 8.1], "RPBE": [-0.17, 0.48, 8.8, 9.7, 10.3], "bonds_at_the_saddle": "Mo–Cl 3.90 Å", "log10_prefactor": 13.9}, {"step": "MoOCl* → MoO* + Cl*", "times": "5", "note": "Its lowest proposed path only rose, with no saddle, so the barrier is a lower bound for that path.", "rev-vdW-DF2": [0.12, 0.19, 10.5, 10.9, 11.1], "r²SCAN+rVV10": [0.19, 0.21, 10.4, 10.7, 11.0], "optB88-vdW": [0.1, 0.17, 10.7, 11.0, 11.3], "RPBE": [-0.26, 0.14, 11.1, 11.3, 11.5], "log10_prefactor": 12.6}, {"step": "MoO* → Mo(s) + O*, as at a kink, with no saddle by assumption", "times": "5", "reaction_energy_eV": {"rev-vdW-DF2": -1.42, "r²SCAN+rVV10": -1.5, "optB88-vdW": -1.4, "RPBE": -0.92}}, {"step": "5/3 Mo(s) + Si* → 1/3 Mo5Si3(s)", "times": "3", "reaction_energy_eV": {"rev-vdW-DF2": -1.21, "r²SCAN+rVV10": -1.34, "optB88-vdW": -1.14, "RPBE": -1.21}}, {"step": "Cl* + Si* → SiCl*", "times": "5", "rev-vdW-DF2": [0.14, 1.08, 1.7, 3.7, 5.1], "r²SCAN+rVV10": [0.13, 1.22, 0.1, 2.4, 4.0], "optB88-vdW": [0.09, 1.03, 2.2, 4.1, 5.4], "RPBE": [-0.01, 0.91, 3.4, 5.1, 6.3], "bonds_at_the_saddle": "Si–Cl 2.17 Å", "log10_prefactor": 13.1}, {"step": "SiCl* + Cl* → SiCl2*", "times": "5", "rev-vdW-DF2": [0.33, 1.11, 1.0, 3.1, 4.5], "r²SCAN+rVV10": [0.36, 1.24, -0.3, 1.9, 3.6], "optB88-vdW": [0.3, 1.1, 1.1, 3.2, 4.6], "RPBE": [0.22, 1.1, 1.1, 3.1, 4.6], "bonds_at_the_saddle": "Si–Cl 3.04 Å", "log10_prefactor": 12.8}, {"step": "SiCl2* + Cl* → SiCl3*", "times": "5", "rev-vdW-DF2": [0.82, 1.13, 0.7, 2.8, 4.2], "r²SCAN+rVV10": [0.86, 1.19, 0.0, 2.3, 3.8], "optB88-vdW": [0.83, 1.15, 0.5, 2.6, 4.1], "RPBE": [0.8, 0.99, 2.1, 4.0, 5.2], "bonds_at_the_saddle": "Si–Cl 2.43 Å", "log10_prefactor": 12.7}, {"step": "SiCl3* + Cl* → SiCl4*", "times": "5", "rev-vdW-DF2": [1.62, 2.14, -9.8, -5.8, -3.0], "r²SCAN+rVV10": [1.55, 2.21, -10.5, -6.4, -3.5], "optB88-vdW": [1.54, 2.12, -9.6, -5.6, -2.9], "RPBE": [0.87, 1.73, -5.4, -2.2, 0.1], "bonds_at_the_saddle": "Si–Cl 2.23 Å", "log10_prefactor": 13.0}, {"step": "SiCl4* → SiCl4(g)", "times": "5", "rev-vdW-DF2": [0.4, 0.4, 12.0, 12.6, 12.9], "r²SCAN+rVV10": [0.43, 0.43, 11.8, 12.3, 12.7], "optB88-vdW": [0.51, 0.51, 10.8, 11.6, 12.1], "RPBE": [-0.22, 0.0, 13.0, 13.1, 13.1], "log10_prefactor": 16.1}]}, {"dose": "Si2H6", "sum": "13/2 Si2H6(g) + 5 O* → 5 SiO(g) + 39/2 H2(g) + 8 Si*", "steps": [{"step": "Si2H6(g) → SiH3SiH2* + H*", "times": "13/2", "note": "No minimum was found for Si2H6*, whose pieces stand for it.", "rev-vdW-DF2": [-2.02, 0.0, 5.0, 5.0, 4.9], "r²SCAN+rVV10": [-2.23, 0.0, 5.0, 5.0, 4.9], "optB88-vdW": [-1.83, 0.0, 5.0, 5.0, 4.9], "RPBE": [-1.02, 0.0, 5.0, 5.0, 4.9]}, {"step": "SiH3SiH2* → SiH2* + SiH3*", "times": "13/2", "rev-vdW-DF2": [-0.72, 0.34, 9.3, 9.9, 10.3], "r²SCAN+rVV10": [-0.66, 0.38, 8.9, 9.5, 10.0], "optB88-vdW": [-0.79, 0.44, 8.2, 9.0, 9.5], "RPBE": [-0.7, 0.49, 7.6, 8.5, 9.1], "bonds_at_the_saddle": "Si–Si 3.86 Å", "log10_prefactor": 12.8}, {"step": "SiH3* → SiH2* + H*", "times": "13/2", "rev-vdW-DF2": [0.0, 0.61, 6.9, 7.9, 8.7], "r²SCAN+rVV10": [0.0, 0.59, 7.1, 8.1, 8.8], "optB88-vdW": [0.0, 0.64, 6.5, 7.6, 8.4], "RPBE": [0.01, 0.56, 7.4, 8.3, 9.0], "bonds_at_the_saddle": "Si–H 1.83 Å", "log10_prefactor": 13.3}, {"step": "SiH2* → SiH* + H*", "times": "13", "rev-vdW-DF2": [-0.3, 0.32, 9.5, 10.0, 10.4], "r²SCAN+rVV10": [-0.38, 0.19, 10.9, 11.2, 11.4], "optB88-vdW": [-0.24, 0.39, 8.8, 9.4, 9.9], "RPBE": [-0.25, 0.24, 10.3, 10.7, 10.9], "bonds_at_the_saddle": "Si–H 1.88 Å", "log10_prefactor": 12.8}, {"step": "SiH* → Si* + H*", "times": "13", "rev-vdW-DF2": [0.0, 0.35, 9.8, 10.4, 10.8], "r²SCAN+rVV10": [0.0, 0.4, 9.2, 9.9, 10.4], "optB88-vdW": [0.08, 0.36, 9.7, 10.3, 10.7], "RPBE": [-0.04, 0.26, 10.7, 11.2, 11.5], "bonds_at_the_saddle": "Si–H 2.01 Å", "log10_prefactor": 13.5}, {"step": "Si* + O* → SiO*", "times": "5", "rev-vdW-DF2": [0.19, 0.59, 6.7, 7.8, 8.6], "r²SCAN+rVV10": [0.29, 0.74, 5.2, 6.5, 7.5], "optB88-vdW": [0.12, 0.58, 6.9, 8.0, 8.7], "RPBE": [0.26, 0.59, 6.8, 7.8, 8.6], "bonds_at_the_saddle": "O–Si 2.30 Å", "log10_prefactor": 13.0}, {"step": "SiO* → SiO(g)", "times": "5", "rev-vdW-DF2": [2.32, 2.32, -7.3, -3.2, -0.3], "r²SCAN+rVV10": [2.62, 2.62, -10.6, -5.8, -2.6], "optB88-vdW": [2.24, 2.24, -6.5, -2.5, 0.3], "RPBE": [1.66, 1.66, -0.3, 2.6, 4.7], "log10_prefactor": 17.2}, {"step": "2 H* → H2*", "times": "39/2", "note": "Its top is the highest of several saddles.", "rev-vdW-DF2": [1.01, 1.18, 2.1, 4.3, 6.0], "r²SCAN+rVV10": [1.17, 1.29, 0.9, 3.4, 5.2], "optB88-vdW": [0.96, 1.14, 2.5, 4.7, 6.3], "RPBE": [0.86, 1.11, 2.8, 5.0, 6.5], "bonds_at_the_saddle": "H–H 0.76 Å", "log10_prefactor": 14.8}, {"step": "H2* → H2(g)", "times": "39/2", "rev-vdW-DF2": [0.06, 0.06, 11.4, 11.4, 11.3], "r²SCAN+rVV10": [0.05, 0.05, 11.5, 11.4, 11.4], "optB88-vdW": [0.07, 0.07, 11.3, 11.2, 11.2], "RPBE": [-0.01, 0.0, 12.2, 12.0, 11.8], "log10_prefactor": 11.9}]}]}, "competing_reactions": {"fastest_steps_of_each_reactant_and_ligand": {"MoOCl4*": [{"step": "MoOCl4* → MoOCl3* + Cl*", "rev-vdW-DF2": [-1.19, 0.1, 11.9, 12.1, 12.2], "r²SCAN+rVV10": [-1.21, 0.12, 11.7, 11.9, 12.1], "optB88-vdW": [-1.22, 0.08, 12.1, 12.3, 12.4], "RPBE": [-1.22, 0.06, 12.4, 12.5, 12.5], "bonds_at_the_saddle": "Mo–Cl 3.06 Å", "log10_prefactor": 13.0}, {"step": "MoOCl4* → MoCl4* + O*", "note": "In DFT further bonds parted beyond its top.", "rev-vdW-DF2": [-1.01, 0.32, 9.7, 10.2, 10.6], "r²SCAN+rVV10": [-1.07, 0.31, 9.7, 10.3, 10.7], "optB88-vdW": [-1.02, 0.31, 9.7, 10.2, 10.7], "RPBE": [-1.01, 0.31, 9.8, 10.3, 10.7], "bonds_at_the_saddle": "Mo–O 2.34 Å", "log10_prefactor": 13.0}, {"step": "MoOCl4* + Si* → MoOCl3* + SiCl*", "rev-vdW-DF2": [-1.05, 1.01, 2.8, 4.7, 6.0], "r²SCAN+rVV10": [-1.08, 1.09, 1.9, 4.0, 5.4], "optB88-vdW": [-1.13, 0.88, 4.3, 5.9, 7.0], "RPBE": [-1.23, 0.75, 5.6, 7.0, 8.0], "bonds_at_the_saddle": "Mo–Cl 3.04 Å, Cl–Si 2.20 Å", "log10_prefactor": 13.6}, {"step": "MoOCl4* → MoOCl4(g)", "rev-vdW-DF2": [3.47, 3.47, -17.6, -11.3, -6.9], "r²SCAN+rVV10": [3.83, 3.83, -21.4, -14.5, -9.7], "optB88-vdW": [3.39, 3.39, -16.7, -10.6, -6.3], "RPBE": [1.52, 1.52, 3.2, 5.8, 7.7], "log10_prefactor": 19.2}]}, "the_precursor_alone": {"about": "One dose and purge of the precursor on the clean face at 400 °C, in rev-vdW-DF2's simulation.", "gases_given_off_less_taken_up_per_nm2": {"MoOCl4(g)": -930, "MoOCl3(g)": 920, "Cl2(g)": 450, "MoCl4(g)": 9.5, "SiCl4(g)": 5.6, "MoO2Cl2(g)": 0.023, "Cl(g)": 0.012}, "left_on_each_nm2": {"O*": 10, "Cl*": 1.0, "MoCl3*": 0.77}, "doubt": "For its gases to leave at 400 °C, the model's crowding has to weaken their binding: Cl2's by at least 2.6 eV. On a real face they may stay, or react in another way.", "one_of_its_routes": "MoOCl4(g) → MoOCl3(g) + 1/2 Cl2(g)", "steps": [{"step": "MoOCl4(g) → MoOCl4*", "values": "as above"}, {"step": "MoOCl4* → MoOCl3* + Cl*, with no saddle by assumption", "values": "as above"}, {"step": "MoOCl3* → MoOCl3(g)", "rev-vdW-DF2": [3.43, 3.43, -16.0, -9.8, -5.5], "r²SCAN+rVV10": [3.58, 3.58, -17.6, -11.2, -6.6], "optB88-vdW": [3.34, 3.34, -15.0, -9.0, -4.8], "RPBE": [1.63, 1.63, 3.2, 6.0, 8.0], "log10_prefactor": 20.3}, {"step": "2 Cl* → Cl2(g)", "times": "1/2", "note": "No minimum was found for Cl2*, whose pieces stand for it.", "rev-vdW-DF2": [4.95, 4.95, -36.1, -27.0, -20.7], "r²SCAN+rVV10": [5.28, 5.28, -39.6, -30.0, -23.2], "optB88-vdW": [5.01, 5.01, -36.7, -27.6, -21.2], "RPBE": [4.1, 4.1, -27.1, -19.6, -14.4], "log10_prefactor": 16.5}]}, "by_thermodynamics": {"about": "Each reactant's most favourable overall reaction by itself or with the film, whatever its rate, among the calculated solids and this network's gases, by rev-vdW-DF2's free energy at 300 °C.", "MoOCl4": {"reaction": "11/8 Mo5Si3(s) + MoOCl4(g) → 21/8 Mo3Si(s) + 1/2 SiO2(s) + SiCl4(g)", "electronic energy, and free energy at 200, 300 and 400 °C with each gas at 1 bar, in eV": {"rev-vdW-DF2": [-3.15, -2.91, -2.87, -2.82], "r²SCAN+rVV10": [-3.61, -3.37, -3.33, -3.28], "optB88-vdW": [-3.27, -3.03, -2.99, -2.94], "RPBE": [-2.65, -2.41, -2.37, -2.33]}, "agreement": "The functionals agree on the sign at 300 °C, where they differ by up to 0.96 eV, or 33% of its mean size."}, "Si2H6": {"reaction": "2/7 Mo5Si3(s) + Si2H6(g) → 10/7 MoSi2(s) + 3 H2(g)", "electronic energy, and free energy at 200, 300 and 400 °C with each gas at 1 bar, in eV": {"rev-vdW-DF2": [-1.66, -2.59, -2.76, -2.93], "r²SCAN+rVV10": [-1.66, -2.59, -2.76, -2.93], "optB88-vdW": [-1.24, -2.17, -2.34, -2.52], "RPBE": [-1.24, -2.17, -2.34, -2.51]}, "agreement": "The functionals agree on the sign at 300 °C, where they differ by up to 0.42 eV, or 16% of its mean size."}}, "decomposition_in_the_gas": {"method": "Single points in Gaussian bases in our DFT code, on PBE0-D3(BJ) structures, for the single steps that a search with the learned potential OrbMol-v2 found likeliest. Saddles have transition-state theory's rates, and bonds that break without one a ceiling, from rejoining at every collision. The rates are for 10 Pa of the vapour in 100 Pa of N2, and are forward ones alone, so less is lost where the products rejoin. Surfaces, chains and routes of several steps aren't counted, and can be far faster. Against 5 measured rates of silanes' and aluminium alkyls' eliminations at high pressure, the rates were off by a mean factor of 18.1 in ωB97M-V, 19.8 in PBE0-D3(BJ) and 86.0 in r²SCAN-D4. As free-energy barriers, in ωB97M-V, 8 differences between them of over 0.2 eV (0.68 on average) were 29% off, and 100% had the right sign. So ωB97M-V missed our pass mark (tenfold, with differences under 50% off and 85% right in sign). No transition metal's rate was checked, nor the slowing at low pressure. These rates aren't in the simulation.", "MoOCl4": {"fastest_at_400_°C": "MoOCl4 → MoOCl3 + Cl", "log10 of a ceiling on the calculated channels' forward rate per second at 200, 300 and 400 °C": {"ωB97M-V": [-3.8, -0.9, 1.0], "PBE0-D3(BJ)": [-5.6, -2.3, -0.1], "r²SCAN-D4": [-8.2, -4.3, -1.8], "ωB97M(2)": [-5.7, -2.4, -0.2], "CCSD(T)": [-4.7, -1.6, 0.4]}}, "Si2H6": {"fastest_at_400_°C": "Si2H6 → SiH4 + SiH2", "doubts": ["Some of these results are doubtful; see the notes after them."], "log10 of the calculated channels' forward rate per second at 200, 300 and 400 °C": {"ωB97M-V": [-7.6, -3.8, -1.2], "PBE0-D3(BJ)": [-9.8, -5.4, -2.5], "r²SCAN-D4": [-9.9, -5.5, -2.6], "ωB97M(2)": [-8.0, -4.1, -1.5], "CCSD(T)": [-8.0, -4.1, -1.5]}, "notes_on_the_results": {"doubts": ["This molecule is one of the check's. At 327 °C and high pressure, ωB97M-V's rate for single molecules is 25 times too fast."]}}}}, "simulated_growth": {"about": "Simulated every 25 °C. Growth is the metal's atoms a nm² in the last cycle, and counts from 0.15. It's unlimited, as in chemical vapour deposition, if it's over 30 or if a dose of the precursor by itself still deposits over a quarter as much after 200 to 1,900 s of it, on the shared steps, which lack any traps or routes that this cycle's add. That deposit may then still be changing, by tenfold or more. What one reactant deposits otherwise is named at about that share, and etching is a net loss of the metal. Such rates assume an endless supply of gas. Self-limited growth needn't be saturated, since the cycle may clear the residues that stop a reactant by itself. A window is where growth is self-limited, the metal's share of the deposit is within 9 at.% of the film's, the precursor doesn't go on depositing with its residues, and no foreign solid is named. One is named only if it's favoured at the end of every dose (in unlimited growth, of the precursor's), among the elements and the incomplete set of compounds, nearly all binary, that were calculated. The face also has to hold over one atom a nm² of each of its foreign elements, even if only in whole ligands, so a solid may be favoured within a window too. Of several, the one that gains most for each of its atoms is named, though another may be more stable. Where the cycles swing, and no solid passes that test in all of them, one that passes it in over half of them is named. All four functionals put every checked deposition from a halide, a carbonyl or RuO4 too far uphill, by about half of its enthalpy's mean size, so a lack of growth, or etching, may be false even where they agree.", "doubt": "SiO leaves as fast as its vapour pressure in the model allows at 550 to 650 °C in rev-vdW-DF2; 550 to 650 °C in optB88-vdW; 425 to 475 °C in RPBE. That rate is an upper bound, and the pressure can be several powers of ten off, so any etching, onset or end of growth there is unsure. At 325 °C in RPBE the cycles don't settle, but swing, and their mean is given. Such swings need the model's uniform layer, and may not be real. Up to 400 °C the film is etched as MoOCl3 in only some functionals (225 to 400 °C in RPBE), so that may be their error. Near or below the simulated amounts of O*, DFT's layers rebuild the face or react, so their saturation is unsure, and a real face may go on reacting.", "rev-vdW-DF2": {"°C": [100, 150, 200, 250, 300, 350, 400], "Mo in a cycle": [0, 0, 0, 0, 0, 0, 0], "Si in a cycle": [0, 0, 0, 0, 0, 0, 0], "Mo from the precursor alone": [0, 0, 0, 0, 0, 0, 0], "where_the_layer_swings_from_cycle_to_cycle_so_that_the_last_ones'_mean_is_given": "550 °C", "at_400_°C_where_the_cycles_give_no_growth": {"left_on_each_nm2": {"O*": 21, "Si*": 18}}}, "r²SCAN+rVV10": {"outcomes": {"50 to 650 °C": "no growth of Mo5Si3, with solid SiO2 favoured"}, "°C": [100, 150, 200, 250, 300, 350, 400], "Mo in a cycle": [0, 0, 0, 0, 0, 0, 0], "Si in a cycle": [0, 0, 0, 0, 0, 0, 0], "Mo from the precursor alone": [0, 0, 0, 0, 0, 0, 0], "at_400_°C_where_the_cycles_give_no_growth": {"left_on_each_nm2": {"O*": 22, "Si*": 18}}}, "optB88-vdW": {"outcomes": {"50 to 525 °C": "no growth of Mo5Si3, with solid SiO2 favoured", "550 °C": "no growth of Mo5Si3, with solid SiO2 favoured; a dose converts or removes nearly all of the main solid within reach, so the amounts may depend on that assumed depth", "625 °C": "self-limited growth, off the film's composition, with solid SiO2 favoured; a dose converts or removes nearly all of the main solid within reach, so the amounts may depend on that assumed depth", "650 °C": "etching; a dose converts or removes nearly all of the main solid within reach, so the amounts may depend on that assumed depth"}, "°C": [100, 150, 200, 250, 300, 350, 400], "Mo in a cycle": [0, 0, 0, 0, 0, 0, 0], "Si in a cycle": [0, 0, 0, 0, 0, 0, 0], "Mo from the precursor alone": [0, 0, 0, 0, 0, 0, 0], "where_the_layer_swings_from_cycle_to_cycle_so_that_the_last_ones'_mean_is_given": "550 °C", "at_400_°C_where_the_cycles_give_no_growth": {"left_on_each_nm2": {"O*": 20, "Si*": 15, "SiO*": 0.16}}}, "RPBE": {"outcomes": {"50 °C": "no growth of Mo5Si3", "75 to 200 °C": "no growth of Mo5Si3, with solid SiO2 favoured", "225 to 650 °C": "etching; a dose converts or removes nearly all of the main solid within reach, so the amounts may depend on that assumed depth"}, "°C": [100, 150, 200, 250, 300, 350, 400], "Mo in a cycle": [0, 0, -9.4], "Si in a cycle": [0, 0, -5.6], "Mo from the precursor alone": [0, 0, -0.023, 0, 0, -0.0082, "etches all within reach"], "still_changing_in_the_last_cycle": "125 to 175 °C", "earlier_cycles_that_did_grow_where_the_last_doesn't,_if_ten_or_more": {"150 °C": 18, "175 °C": 21, "200 °C": 20}, "where_the_layer_swings_from_cycle_to_cycle_so_that_the_last_ones'_mean_is_given": "50 and 300 to 350 °C", "at_200_°C_where_the_cycles_give_no_growth": {"left_on_each_nm2": {"Si*": 12, "O*": 7.8}, "most_limiting_step": "MoOCl4* → MoOCl3* + Cl*, in the dose and purge of MoOCl4. Its barrier on the bare face is 0.00 eV. Made ten times faster both ways, it raises the growth a few cycles later from 0.0011 to 0.0079, the most of 30 tried that pile up no residue. Over the last 20 of 200 more cycles the mean growth is 0.018 with that haste, and 0.0011 without."}}, "rev-vdW-DF2, if a metal atom can join or leave the film with one halogen, as at a kink": {"50 to 375 °C": "no growth of Mo5Si3, with solid SiO2 favoured", "525 °C": "no growth of Mo5Si3, with solid SiO2 favoured", "550 °C": "no growth of Mo5Si3, with solid SiO2 favoured; a dose converts or removes nearly all of the main solid within reach, so the amounts may depend on that assumed depth", "575 to 600 °C": "self-limited growth, off the film's composition, with solid SiO2 favoured; a dose converts or removes nearly all of the main solid within reach, so the amounts may depend on that assumed depth", "625 to 650 °C": "etching; a dose converts or removes nearly all of the main solid within reach, so the amounts may depend on that assumed depth"}}, "one_simulated_cycle": {"about": "Cycle 100 of rev-vdW-DF2's simulation at 400 °C, on each nm². Only the largest amounts are given.", "doses": [{"dose": "MoOCl4", "gases_given_off_less_taken_up": {"MoOCl4(g)": -0.0051, "MoCl4(g)": 0.0051}, "left_after_its_purge": {"O*": 21, "Si*": 18}, "change_in_solids": {}}, {"dose": "Si2H6", "gases_given_off_less_taken_up": {}, "left_after_its_purge": {"O*": 21, "Si*": 18}, "change_in_solids": {}}], "atoms_still_piling_up_in_each_cycle": {"O": 0.0051}}, "simulated_window_up_to_400_°C": {"rev-vdW-DF2": "none", "r²SCAN+rVV10": "none", "optB88-vdW": "none", "RPBE": "none", "agreement": "No functional has one.", "rev-vdW-DF2, if every adsorbate crowds every other": "none", "rev-vdW-DF2, if a metal atom can join or leave the film with one halogen, as at a kink": "none"}}